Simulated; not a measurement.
{"formula": "La2AuZnGe2", "space_group": "Pmm2", "property": "plasma frequency and Fermi velocity", "method": {"name": "r²SCAN", "program": "The DFT code and BoltzTraP2 26.3.1", "known_error": "In our tests on 28 metals, its plasma frequencies missed the measured ones by 13% in the median and were mostly too high, most of all in the magnets Fe and FeSn, at 1.7 and 2.6 times the measured."}, "notes": ["BoltzTraP2 interpolated the bands from 640 irreducible k-points. The sums over the Fermi surface are at 300 K, without spin–orbit coupling. The plasma frequency is Drude's, unscreened. All electrons are taken to have one mean free path λ, which isn't calculated. Correlations that make electrons heavier are left out.", "These are the figures of the magnetic order that is given, and can change much with that order."], "caution": "The crystal's structure or ground state is in some doubt; see the notes after the results.", "structure": {"cell": {"a": 4.333, "b": 4.35, "c": 7.554}, "sites": [["La", "1a", 0, 0, 0], ["La", "1b", 0, 0.5, 0.4914], ["Au", "1c", 0.5, 0, 0.3329], ["Zn", "1d", 0.5, 0.5, 0.8289], ["Ge", "1c", 0.5, 0, 0.6722], ["Ge", "1d", 0.5, 0.5, 0.1537]], "relaxed_in": "r²SCAN", "starting_structure": "a calculated one, made by putting other elements into a structure from the Materials Project or the Crystallography Open Database and relaxing it with the learned potential PET-OMat"}, "values": {"plasma_frequency_eV": 2.59, "rms_fermi_velocity_1e5_m_per_s": 3.42, "resistivity_times_mean_free_path_1e-16_ohm_m2": 27.3, "lowest_plasma_frequency_eV": 2.28, "highest_plasma_frequency_eV": 2.81, "resistivity_times_mean_free_path_along_best_axis_1e-16_ohm_m2": 20.1, "resistivity_times_mean_free_path_along_worst_axis_1e-16_ohm_m2": 40.4, "spin_polarisation_of_current_percent": 26}, "ground_state": {"method": "r²SCAN", "program": "dft", "energy_above_hull_meV_per_atom": 25, "magnetic_order": "ferromagnetic", "kind_of_order_is_decided_in_this_method": false}, "notes_on_the_results": {"notes": ["The plasma frequency is 2.81 eV along a, 2.66 along b and 2.28 along c, with a root mean square of 2.59.", "The resistivity times λ is 20.1 × 10⁻¹⁶ Ω m² along a, 28.3 along b and 40.4 along c, with a harmonic mean of 27.3.", "The mean plasma frequency is 2.06 eV for the majority spin and 1.57 eV for the minority spin, which add in squares. In these sums the two spins have 0.28 and 0.24 states per eV and atom, with root-mean-square velocities of 3.70 and 3.06 × 10⁵ m/s. With one relaxation time, the current's spin polarisation is 26%, in favour of the majority spin.", "The remaining notes are on the crystal's structure and ground state.", "The magnetic order is undecided, since the lowest states are too close to rank with confidence. DFT often gives a metal weak moments that the real one lacks, so this one's may not be real."]}, "run_times": {"this_property": ["r²SCAN single point with band energies, 5 runs (6 atoms, 630 k-points, spin-polarised): from 33 s (bands at 252 k-points) to 48 s (bands at 320 k-points) on 16 vCPUs (AMD EPYC), summing to 3.4 min.", "BoltzTraP2, band interpolation and Boltzmann transport, 3 runs (6 atoms, 8 bands): from 4 s (100 irreducible k-points) to 5 s (640 irreducible k-points) on 4 vCPUs (AMD EPYC), summing to 13 s.", "Together these used 56 vCPU-minutes."]}}